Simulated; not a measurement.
{"formula": "CuHgPO4", "space_group": "C2/m", "property": "altermagnetism and spin splitting", "method": {"name": "r²SCAN", "program": "dft", "known_error": "Its classing of a given order agreed with a second analysis for all 137 antiferromagnets in our tests, so it is as sure as the calculated order and structure."}, "notes": ["These values belong to the calculated collinear order, which may well not be the real one, and another order would have others.", "The values leave out spin–orbit coupling.", "The remaining notes are on the crystal's structure and ground state.", "r²SCAN binds monovalent Cu in oxides too weakly against divalent Cu and the metal, by about 0.1 eV for each Cu atom in our test against measurement. So it makes Cu₂O unstable against CuO and Cu, though the real one is stable.", "r²SCAN can choose the wrong magnetic order, or give one to a crystal that really has none."], "caution": "The crystal's structure or ground state is in some doubt; see the notes after the results.", "structure": {"cell": {"a": 8.45, "b": 6.129, "c": 8.205, "beta": 114.79}, "sites": [["Cu", "4i", 0.1502, 0, 0.1711], ["Hg", "4i", 0.4438, 0, 0.6214], ["P", "4i", 0.2323, 0, 0.8429], ["O", "4i", 0.0336, 0, 0.7484], ["O", "4i", 0.2993, 0, 0.0478], ["O", "8j", 0.189, 0.3059, 0.2224]], "relaxed_in": "r²SCAN", "starting_structure": "a calculated one from the Alexandria database"}, "values": {"is_altermagnet": false, "largest_spin_moment_within_a_sphere_μB": 0.68}, "ground_state": {"method": "r²SCAN", "program": "dft", "energy_above_hull_meV_per_atom": 21, "magnetic_order": "antiferromagnetic"}, "notes_on_the_results": {"notes": ["In the calculated order, spins are opposed in all of the Cu–Cu pairs at 2.89 Å. The real crystal's pattern can be another.", "It isn't an altermagnet, since a translation takes one spin's atoms to the other's, which makes the two spins' bands the same at every k-point. None of the orders that were searched is one.", "The remaining notes are on the crystal's structure and ground state.", "Without a U, the gap in r²SCAN of a compound with moments on an open d shell can be several times too narrow."]}}